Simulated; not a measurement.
{"film": "amorphous In₂O₃", "defect": "an oxygen vacancy", "method": "Plane-wave PAW DFT in VASP 6.6.1, with the potentials In_d, Ga_d_GW, Zn, O and H, at 450 eV, in a periodic amorphous cell of about 72 metal atoms, made self-consistent at the one k-point (¼, ¼, ¼). Each run begins with a rough one in PBEsol, which in a charged cell gives a BRMIX warning, as it starts from neutral atoms. Every run is a single point at a structure that r²SCAN relaxed in our DFT code, in a cell that a learned potential had quenched. A defect's structure is a minimum from a search about one site. It needn't be the lowest there, nor its charge the stable one. The cell has one defect for about 100 O, and a uniform background cancels any charge. Its O are matched to the perfect film's by the least movement, which also names any vacant site, and a distance from the defect is from the nearest of that site and its H. r²SCAN and LAK are meta-GGAs, and HSE06 is a screened hybrid. A quadrupole coupling, as NMR sees it, is C_Q = eQV_zz/h, where V_zz is the largest principal value in size of the electric field gradient at the nucleus, with the atoms at rest and no spin. η is that tensor's asymmetry, from 0 to 1, and near 1 the sign of C_Q means little. Q is 2.85783 for ²H, −25.58 for ¹⁷O, 772 for ¹¹⁵In, 107 for ⁷¹Ga and 122 for ⁶⁷Zn, in mb (Pyykkö, Mol. Phys. 116, 1328, 2018), the last good to 8%. The cores are frozen, so their polarisation is left out. The atoms described are any H, any hydroxyl's O, the nearest metal to any H on metal and, where electrons are trapped, the nearby metal or pair of metals whose spheres gain most s electrons in r²SCAN. Beside an H, those must also match the metals that hold the electrons in our DFT code. If that leaves no O or no metal, the most changed one is added, which is that within 4 Å whose 1s level the defect moves most, up or down. In, Ga and Zn count as bonded to O within 2.65, 2.35 and 2.5 Å, and to H within 2.45, 2.2 and 2.25, and H to O within 1.3.", "film's_making": "The film is modelled by 7 cubic, periodic and stoichiometric cells of 180 atoms, with no surface and no hydrogen of their own. A learned potential cooled each from a melt, at 30 K/ps from 1,900 to 700 K, at no pressure. Most compositions were cooled more slowly, but those like this one then tend to crystallise. 5 more of this film's cells were dropped for beginning to crystallise. r²SCAN relaxed the cells to zero pressure, though a cube keeps a shear stress of about 1 GPa, and aged them: it put a vacancy (neutral, and +2) or a proton at each O, or a hydride beside each metal atom, relaxed, undid that and relaxed again, and kept any form that was over 0.04 eV lower with no O–O or metal–metal bond. A wider search can still find lower ones. A sputtered or ALD film isn't made so, and its structure may differ.", "known_errors": "Against PySCF's r²SCAN with all electrons in 11 small molecules, the gradients at In, Ga and Zn were on average 10 to 12% too small with the usual potentials, and 2 to 4% with semicore ones, which free the next s and p shells. With either they were about 4% too small at O, and 3% too large at H. In four cells of amorphous InGaZnO₄, semicore potentials raised In's by 10%, Ga's by 9% and Zn's by 4%. No value here is corrected for that. In five defects' cells with the usual potentials, a cutoff of 600 eV or four k-points moved an element's in r²SCAN by under 1% on average. No larger cell was tried, and no second code has repeated a film.", "lab_check": "Against seven measured couplings of Zn, Ga and O in crystalline oxides and hydroxides, r²SCAN's median miss was 20%, which misses our bar of 15%, LAK's 20% and HSE06's 18%. r²SCAN's were 20 to 26% too small at three Ga, 43% at the one Zn, and up to 17% too large at three O. With semicore potentials, which we tried afterwards, its median miss was 18%. We found none at In or H, or in a film.", "series": "Quadrupole couplings: oxygen vacancies in amorphous In₂O₃", "cell": {"name": "cell 3, site 100", "atoms_with_no_defect": "In72 O108", "side_Å": 13.46, "film's_density_g/cm³": 6.77}, "charge": "0", "metals_about_the_vacant_site_in_the_perfect_film": "In3", "atoms_within_4_Å_of_the_defect_or_described_below,_by_their_numbers_in_this_cell,_xyz_in_Å": "the vacant site: 0.00 0.00 0.00; In 51: -0.96 1.38 0.12; In 54: -0.10 -1.17 1.68; In 62: 2.15 1.32 -0.81; O 81: 0.58 2.65 -0.84; O 109: 1.83 -2.14 1.02; O 122: -0.47 2.28 1.96; O 97: -2.08 -1.91 1.24; O 144: -2.19 1.35 -1.70; O 89: 2.68 1.02 1.17; O 106: -3.06 1.12 0.79; O 175: 1.91 -1.75 -2.19; O 101: -1.16 -0.69 -3.41; O 166: -0.23 -0.51 3.65; O 178: -0.13 -3.44 -1.61; In 40: -1.89 -3.28 -0.61; In 50: 3.44 -0.86 1.49; In 10: 1.87 -3.31 -0.85", "about_this_form": ["In r²SCAN this form's highest filled level lies over the conduction edge or within 0.3 eV of it, so in a larger cell the band may take its electrons."], "nuclei": [{"nucleus": "¹⁷O of atom 81", "is": "the most changed O within 4 Å", "neighbours_(and_how_many_O_each_metal_has)": "In at 2.06 Å (4 O), In at 2.21 Å (4 O), In at 2.24 Å (5 O)", "from_the_defect_Å": 2.84, "in_the_perfect_film": "In at 2.12 Å (4 O), In at 2.14 Å (5 O), In at 2.17 Å (6 O)", "moved_from_there_Å": 0.16, "in_the_perfect_film_in_r²SCAN": {"C_Q_MHz": 4.07, "η": 0.43}, "C_Q_MHz": {"r²SCAN": 5.26, "LAK": 4.83, "HSE06": 5.54}, "η": {"r²SCAN": 0.29, "LAK": 0.28, "HSE06": 0.26}}, {"nucleus": "¹¹⁵In of atom 51", "is": "a metal with a share of the trapped electrons", "neighbours": "O at 2.11, 2.20, 2.21 and 2.22 Å; nearest metal In at 3.11 Å", "from_the_defect_Å": 1.69, "in_the_perfect_film": "O at 2.11, 2.17, 2.17, 2.18, 2.20 and 2.37 Å; nearest metal In at 3.15 Å", "moved_from_there_Å": 0.5, "s_electrons_gained_in_r²SCAN": 0.1, "in_the_perfect_film_in_r²SCAN": {"C_Q_MHz": 120, "η": 0.56}, "C_Q_MHz": {"r²SCAN": 155, "LAK": -142, "HSE06": -156}, "η": {"r²SCAN": 0.98, "LAK": 0.85, "HSE06": 0.9}}, {"nucleus": "¹¹⁵In of atom 54", "is": "a metal with a share of the trapped electrons", "neighbours": "O at 2.09, 2.16, 2.24 and 2.26 Å; nearest metal In at 3.11 Å", "from_the_defect_Å": 2.04, "in_the_perfect_film": "O at 2.06, 2.09, 2.14, 2.22 and 2.22 Å; nearest metal In at 3.36 Å", "moved_from_there_Å": 0.12, "s_electrons_gained_in_r²SCAN": 0.09, "in_the_perfect_film_in_r²SCAN": {"C_Q_MHz": -211, "η": 0.26}, "C_Q_MHz": {"r²SCAN": -146, "LAK": -156, "HSE06": -160}, "η": {"r²SCAN": 0.13, "LAK": 0.09, "HSE06": 0.09}}], "other_atoms_within_4_Å": {"columns": "the atom (and its neighbours), its distance from the defect in Å, C_Q in MHz in the perfect film in r²SCAN, the same here in r²SCAN, LAK and HSE06, and η here in r²SCAN", "rows": ["In 62 (4 O) 2.65 -306 400 392 421 0.55", "O 109 (In4) 2.99 -1.67 1.80 -1.67 -1.83 0.89", "O 122 (In3) 3.05 5.58 5.85 5.42 6.13 0.43", "O 97 (In4) 3.08 -1.94 -1.87 -1.74 -1.90 0.45", "O 144 (In4) 3.09 3.47 2.44 2.27 2.69 0.45", "O 89 (In3) 3.10 5.06 4.43 4.09 4.63 0.59", "O 106 (In4) 3.35 2.01 -1.57 -1.55 -1.63 0.91", "O 175 (In3) 3.39 1.87 3.07 2.79 3.33 0.63", "O 101 (In4) 3.67 -2.97 -2.85 -2.64 -3.07 0.79", "O 166 (In3) 3.70 5.14 5.02 4.55 5.29 0.35", "O 178 (In3) 3.79 3.63 3.66 3.33 3.92 0.55", "In 40 (5 O) 3.83 201 209 208 223 0.67", "In 50 (4 O) 3.84 -207 -183 -181 -192 0.18", "In 10 (6 O) 3.89 -147 -153 -151 -162 0.71"]}, "run_times": ["r²SCAN ground state, with core levels and field gradients, in VASP, 2 runs (179 to 180 atoms): 461 to 478 s each on 16 vCPUs (Intel Xeon).", "LAK ground state, with core levels and field gradients, in VASP (179 atoms): 811 s on 16 vCPUs (Intel Xeon).", "HSE06 ground state, with core levels and field gradients, in VASP (179 atoms): 2,784 s on 16 vCPUs (Intel Xeon)."]}